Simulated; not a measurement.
{"formula": "Mn3Rh", "space_group": "I4/mmm", "property": "relaxed structure and formation energy", "method": {"name": "r²SCAN", "program": "dft", "known_error": "On magnetic metals in our tests, it missed measured formation enthalpies by 0.08 eV per atom and volumes by 2% on average. Its competing phases and elements may have used any of our builds. Put on one zero, their energies agreed within 0.13 meV per atom in nine of ten, but about one magnetic run in fifty ended in another state."}, "notes": ["A learned potential took the relaxation's first steps, and DFT finished it. No distortion of lower symmetry was looked for, except any that an order of spins or orbitals brings, so the crystal may be unstable against one.", "The hull is built from a list of measured and predicted phases of these elements, in the same method. Most of those were relaxed by a learned potential and then loosely by DFT, which in a few left the potential's cell as it was.", "In our tests the cohesive energies of 22 transition metals missed by 0.4 eV per atom on average, and a compound carries its elements' errors in proportion.", "The states at the Fermi level are averaged over about 0.1 eV.", "A label such as Mn1 counts that element's sites, in the structure's order.", "The formation energy is relative to antiferromagnetic δ-Mn (lower in r²SCAN than its usual form) and fcc Rh.", "r²SCAN can give a metal moments that are too large, or that the real one lacks, and can choose the wrong order.", "r²SCAN's large moments on Mn made several metals' volumes over 5% too large in our tests."], "caution": "Some of these results are doubtful; see the notes after them.", "values": {"formation_energy_eV_per_atom": -0.323, "energy_above_hull_meV_per_atom": 8, "cohesive_energy_eV_per_atom": 4.1, "band_gap_eV": 0.0, "states_at_fermi_level_per_eV_per_atom": 0.43, "unenhanced_sommerfeld_coefficient_mJ_per_K2_per_mol_of_atoms": 1.03, "density_g_per_cm3": 7.9, "volume_Å3_per_atom": 14.07, "magnetic_order": "ferrimagnetic", "kind_of_order_is_decided_in_this_method": true, "net_moment_μB_per_formula_unit": 0.2, "dimensions_of_bonding": 3, "is_polar": false, "nearest_neighbours_Å": {"Mn–Mn": 2.68, "Mn–Rh": 2.7}, "neighbours": {"Mn1": "8 Mn (4 at 2.68 and 4 at 2.71 Å) and 4 Rh at 2.70 Å [cuboctahedron]", "Mn2": "8 Mn (4 at 2.71 and 4 at 2.74 Å) and 4 Rh at 2.72 Å [cuboctahedron]", "Mn3": "8 Mn (4 at 2.68 and 4 at 2.74 Å) and 4 Rh at 2.71 Å [cuboctahedron]", "Rh": "12 Mn (4 at 2.70, 4 at 2.71 and 4 at 2.72 Å) [cuboctahedron]"}, "shortest_distances_of_other_pairs_Å": {"Rh–Rh": 3.78}, "lowest_mixture_of_other_formulas": [{"formula": "Mn2Rh", "space_group": "Cmcm", "share_of_atoms": 0.75, "formation_energy_eV_per_atom": -0.39, "structure_is_from": "Alexandria"}, {"formula": "Mn", "share_of_atoms": 0.25}], "energy_above_that_mixture_meV_per_atom": -31}, "structure": {"cell": {"a": 3.839, "c": 15.272}, "sites": [["Mn", "4c", 0, 0.5, 0], ["Mn", "4d", 0, 0.5, 0.25], ["Mn", "4e", 0, 0, 0.1222], ["Rh", "4e", 0, 0, 0.3761]], "relaxed_in": "r²SCAN", "before_relaxation": {"source": "a calculated one from the Alexandria database", "space_group": "I4/mmm", "cell": {"a": 3.704, "c": 14.734}, "sites": [["Mn", "4c", 0, 0.5, 0], ["Mn", "4d", 0, 0.5, 0.25], ["Mn", "4e", 0, 0, 0.1239], ["Rh", "4e", 0, 0, 0.3754]]}}, "notes_on_the_results": {"notes": ["The crystal lies 8 meV per atom above another structure of this formula, a measured one (COD 1523211) in space group Pm-3m. That structure has a formation energy of −0.331 eV per atom and 14.0 Å³ per atom, and is listed with 4 atoms in its primitive cell. On its own mesh of k-points, that structure's gap is zero in r²SCAN.", "A non-collinear magnetic order, of which none was calculated, is likely to be lower.", "In its magnetic order, a distortion shifts atoms by up to 0.02 Å, which is averaged out in the structure that is given."]}, "run_times": {"relaxation_and_ground_state": ["The learned potential PET-OMat, first guess at the structure, which DFT may not use (8 atoms): 12 s on 4 vCPUs (AMD EPYC).", "r²SCAN single point, 22 runs (8 atoms, spin-polarised): from 6 s (243 k-points, light settings) to 38 s (784 k-points) on 4 vCPUs (AMD EPYC), summing to 4.0 min.", "r²SCAN single point, 11 runs (16 atoms, spin-polarised): from 5 s (196 k-points, light settings) to 77 s (200 k-points, light settings) on 16 vCPUs, summing to 6.8 min.", "r²SCAN relaxation, 7 runs (spin-polarised): from 11 s (8 atoms, 400 k-points, 2 steps) to 82 s (16 atoms, 200 k-points, 7 steps) on 16 vCPUs (Intel Xeon), summing to 3.6 min.", "r²SCAN single point with band energies (8 atoms, 784 k-points, bands at 172 k-points, spin-polarised): 38 s on 16 vCPUs (Intel Xeon).", "Together these used 3.2 vCPU-hours."]}}